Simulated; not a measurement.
{"formula": "BaAgAu3", "space_group": "Cmcm", "property": "Bader charges", "method": {"name": "r²SCAN, with Bader's analysis of the density", "program": "our DFT code", "known_error": "In our tests on over 100 crystals, our DFT code's and VASP's mean charges of an element differed by 0.01 e in the median, and by about 0.3 e at most, in perchlorates, where our DFT code's match a calculation with all the electrons."}, "notes": ["Sites are numbered by element in the order of the structure's list, and are given only where an element's atoms differ by 0.05 e or more.", "A Bader charge is not an oxidation state: in a salt it's usually smaller, and in an alloy it also counts how the atoms share the space.", "Our own script averages the atoms' charges, and gives any maximum of the density on a bond between two like atoms of a non-metal or metalloid to those atoms.", "Electrons between the atoms, as in an electride, count as an atom's unless the density has a maximum there.", "The values leave out spin–orbit coupling."], "values": {"mean_charges_e": {"Ba": 1.42, "Ag": 0.0, "Au": -0.48}, "charges_of_unlike_sites_e": {"Au1": -0.57, "Au2": -0.43}, "mean_basin_volumes_Å3": {"Ba": 26.3, "Ag": 20.5, "Au": 25.2}}, "structure": {"cell": {"a": 6.9, "b": 11.036, "c": 6.431}, "sites": [["Ba", "4c", 0, 0.2348, 0.25], ["Ag", "4c", 0, 0.9114, 0.25], ["Au", "4c", 0, 0.6665, 0.25], ["Au", "8e", 0.293, 0, 0]], "relaxed_in": "r²SCAN", "starting_structure": "a calculated one from the Alexandria database"}, "ground_state": {"method": "r²SCAN", "program": "our DFT code", "energy_above_hull_meV_per_atom": 49, "magnetic_order": "none"}, "run_times": {"this_property": ["Our DFT code, r²SCAN single point with Bader charges (10 atoms, 392 k-points): 58 s on 4 vCPUs (AMD EPYC)."]}}